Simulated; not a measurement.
{"formula": "Cs3LaTm2Te6", "space_group": "C2/m", "property": "effective masses", "method": {"name": "r²SCAN+rVV10 without spin–orbit coupling or phonons, as the bare bands' conductivity masses, averaged over each edge's carriers at 300 K", "program": "Our DFT code and BoltzTraP2 26.3.1", "known_error": "We have no test with 4f electrons in the core, and in our tests against HSE06 with spin–orbit coupling, r²SCAN's mean masses were 8% off for the electrons of 12 semiconductors and 13% off for the holes of nine, which were mostly too light."}, "notes": ["A carrier's mass is the harmonic mean over directions.", "The distance to the next band is the least at one k-point, among the states within 0.1 eV of the edge.", "Spin–orbit coupling on its heavy atoms can change the masses markedly.", "Real 4f levels, which are left out, can lie within the gap, and then take the place of a band edge.", "Coordinates of k are in the reciprocal axes of the conventional cell.", "The remaining notes are on the crystal's structure and ground state.", "Tm is calculated as trivalent, with its 4f electrons held in the core, so their moment and levels are left out. Its PAW file is pslibrary's, regenerated with an added f projector that was set by agreement with VASP.", "Tm's empty 4f level may really lie below the conduction band, and narrow the gap.", "The gap in r²SCAN+rVV10 is typically 20 to 30% too narrow, by our tests.", "With spin–orbit coupling a gap in r²SCAN+rVV10 is usually too narrow, so it needn't be nearer the real one than the gap without.", "The ground state's values with spin–orbit coupling are our DFT code's without it, plus the changes that VASP finds in r²SCAN, since our DFT code can't add it with our PAW files that hold 4f electrons in the core."], "caution": "The crystal's structure or ground state is in some doubt; see the notes after the results.", "values": {"electron_mass_mₑ": 0.49, "electron_masses_by_direction_mₑ": {"at 3° from the normal to the ab plane": 0.6, "across that direction": 0.45}, "electron_density_of_states_mass_mₑ": 1.3, "effective_density_of_conduction_states_at_300_K_per_cm3": 3.5e+19, "conduction_bottom_at": "zone-boundary point k = (0, 1, 0)", "distance_to_the_next_conduction_band_eV": 0.25, "hole_mass_mₑ": 0.62, "hole_masses_by_direction_mₑ": {"along a": 0.44, "along b": 0.45, "normal to the ab plane": 3.0}, "hole_density_of_states_mass_mₑ": 1.2, "effective_density_of_valence_states_at_300_K_per_cm3": 3.1e+19, "valence_top_at": "Γ", "distance_to_the_next_valence_band_eV": 0.0}, "structure": {"cell": {"a": 7.862, "b": 13.616, "c": 9.231, "beta": 106.51}, "sites": [["Cs", "2a", 0, 0, 0], ["Cs", "4g", 0, 0.3386, 0], ["La", "2d", 0, 0.5, 0.5], ["Tm", "4h", 0, 0.1672, 0.5], ["Te", "4i", 0.2151, 0, 0.6902], ["Te", "8j", 0.2385, 0.3259, 0.6926]], "relaxed_in": "r²SCAN+rVV10", "starting_structure": "a calculated one from the Alexandria database"}, "ground_state": {"method": "r²SCAN+rVV10", "program": "our DFT code", "energy_above_hull_meV_per_atom": 7, "magnetic_order_without_4f_moments": "none"}, "notes_on_the_results": {"notes": ["The remaining notes are on the crystal's structure and ground state.", "The ground state's band edges weren't searched for again with spin–orbit coupling, so its gap with that may be too wide."]}, "run_times": {"this_property": ["Our DFT code, r²SCAN+rVV10 single point with band energies, 6 runs (12 atoms, 3×3×3 k-mesh): from 14 s (bands at 38 k-points) to 98 s (bands at 258 k-points) on 16 vCPUs, summing to 5.0 min.", "BoltzTraP2, band interpolation and Boltzmann transport (12 atoms, 6 bands, 777 irreducible k-points): 16 s on 4 vCPUs (Intel Xeon).", "Together these used 82 vCPU-minutes."]}}